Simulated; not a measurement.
{"formula": "Rb3Eu(BO3)2", "space_group": "Pnnm", "property": "band gap", "method": {"name": "HSE06, without phonons or spin–orbit coupling", "program": "dft", "known_error": "We have no test on trivalent europium, whose empty 4f level may set the gap, and in our tests on three chalcogenides of divalent europium, whose gaps start from 4f levels, HSE06 was 1 to 1.5 eV narrower than the measured gap."}, "notes": ["HSE06 with spin–orbit coupling isn't set up here for magnets.", "Spin–orbit coupling, which is left out, splits a partly filled f shell, and may change this gap markedly.", "Coordinates of k are in the reciprocal axes of the conventional cell.", "The remaining notes are on the crystal's structure and ground state.", "r²SCAN puts Eu's filled 4f levels too high, which narrows the gap of a compound of divalent Eu or closes it, and its volume can be 5% too small. It also binds trivalent Eu too weakly, by about 0.6 eV for each Eu atom beyond its usual error, in our test against measurement.", "r²SCAN can choose the wrong magnetic order, or give one to a crystal that really has none."], "caution": "The crystal's structure or ground state is in some doubt; see the notes after the results.", "structure": {"cell": {"a": 7.104, "b": 9.61, "c": 5.695}, "sites": [["Rb", "2a", 0, 0, 0], ["Rb", "4g", 0.2298, 0.3335, 0], ["Eu", "2d", 0, 0.5, 0.5], ["B", "4g", 0.2305, 0.6672, 0], ["O", "4g", 0.3074, 0.7997, 0], ["O", "8h", 0.191, 0.6009, 0.211]], "relaxed_in": "r²SCAN", "starting_structure": "a guess, made by putting other elements into another crystal's structure, and relaxing or resizing it with learned potentials"}, "values": {"band_gap_eV": 2.55, "gap_type": "direct", "valence_top_at": "Γ", "conduction_bottom_at": "Γ", "least_direct_gap_eV": 2.55, "band_gap_with_spin_orbit_eV": null}, "ground_state": {"method": "r²SCAN", "program": "dft", "energy_above_hull_meV_per_atom": 0, "band_gap_eV": 0.27, "magnetic_order": "ferromagnetic"}, "notes_on_the_results": {"notes": ["Both edges belong to the majority spin.", "The conduction bands are as low at a point near k = (0.33, 0, 0), to within 0.01 eV.", "The remaining notes are on the crystal's structure and ground state.", "Its Eu has a moment of about 6 μB, which marks it as trivalent, or nearly so. The real trivalent ion has no moment in its ground state, since its orbital moment, which is left out here, cancels its spin. r²SCAN also puts its one empty majority-spin 4f level at or just above the Fermi level, which closes any real gap or makes it far too narrow."]}, "run_times": {"this_property": ["HSE06 single point with band energies (24 atoms, 24 k-points, bands at 4 k-points, spin-polarised): 2.4 min on 16 vCPUs (Intel Xeon)."]}}